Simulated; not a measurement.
{"material": "amorphous SiO₂/largely crystalline HfO₂ with an oxide layer of 50% La and 50% Lu", "family": "dipole layers between amorphous silica and largely crystalline hafnia", "design": {"dopant": "La", "codopant": "Lu", "share": 50}, "added_cations_1e14_per_cm2": {"La": 3.63, "Lu": 3.63}, "method": "Learned potentials made this structure. NEP89 quenched the two films, and PET-MAD relaxed them, and then, with every mass set to 25 u, melted the middle of the stack at 5000 K, held it at 3200 K for 4.5 ps, cooled it to 1400 K in 9 ps and then to 100 K, and relaxed it. r²SCAN at 500 eV (PAW, Γ point, dipole correction) then relaxed it for up to 12 steps, towards 0.12 eV/Å. Atoms tagged 0 stayed where the potentials put them, and those tagged 2 moved as one body. The undoped stacks' and crystalline oxides' values were calculated beforehand in the DFT code, with the same PAW files. A threshold shift is the vacuum step of a blank, which is the same stack with a layer of HfO₂, less this stack's.", "check_against_measurements": "This method missed its check: for six elements, differences between mean shifts were 0.32 V off, where 0.25 was allowed and predicting no change gives 0.44. That supports a large change's direction, and not its size. The other quantities are unchecked. No measured shift was compared for Lu.", "limits": "There is no silicon channel, gate metal or fixed charge, and the layer was put at the interface by hand. The potentials have no explicit long-range electrostatics. PET-MAD's energies favour large dipoles more than r²SCAN's do, so it probably exaggerates differences between layers. The slab's free faces can set its gap. The melt's height is fixed by an assumed volume for each oxide, which the added thickness mostly repeats.", "note": "This is one small glass. Its step scatters from glass to glass by 0.6 to 1.2 V, depending on the layer, so only the mean of many is a prediction. A state's shares are as the DFT code divides it among the atoms, and another division would give other shares.", "zero_of_the_shifts": "The blank only adds HfO₂ to HfO₂, which should shift nothing, yet its vacuum step lies 0.26 ± 0.05 V from that of the stack with no layer, for an unknown cause. So the zero of these shifts is unsure by about that much, and those from the blank were mostly more negative than the measured ones.", "threshold_shift_of_all_cells_V": {"mean": -0.413, "standard_error": 0.068, "cells": 128, "mean_from_the_stack_with_no_layer": -0.148}, "r2SCAN": {"vacuum_step_hafnia_less_silica_eV": 0.294, "slab_gap_eV": 3.924, "highest_filled_state_shares": {"O": 0.95, "Si": 0.0, "Hf": 0.04, "La": 0.0, "Lu": 0.01}, "lowest_empty_state_shares": {"O": 0.68, "Si": 0.25, "Hf": 0.0, "La": 0.02, "Lu": 0.05}, "threshold_shift_V": -2.148, "largest_force_left_eV_per_angstrom": 0.06, "dopants": {"La": {"effective_coordination_number": 4.94, "oxygen_bond_angstrom": 2.388, "share_of_its_oxygens_on_Si": 0.3, "share_of_its_oxygens_on_Hf": 0.7}, "Lu": {"effective_coordination_number": 4.75, "oxygen_bond_angstrom": 2.158, "share_of_its_oxygens_on_Si": 0.47, "share_of_its_oxygens_on_Hf": 0.58}}, "Si_O_Si_bridges": 42, "oxygens_on_one_Si": 12, "O_O_bonds": 0}, "structure_from_the_learned_potentials": {"cell_angstrom": [10.5, 10.5, 29.0], "elements": "O O O O O O O O O O Si O O Si O Si O Si Si Si O O Si O Si Si O O O O O O O O O Si Si Si Si O O O O Si Si Si Si O O O O O O Si O Si Si Si O Si Si O O O Si O O O O O O O Hf O O Hf O O O Hf Hf O Hf O Hf Hf Hf Hf O Hf O O Hf O O O Hf Hf Hf O O O O O O O O O O O O Hf Hf O Hf Hf O O O Hf O O Hf O O O O O Hf O O O O O O Hf O O Hf O O O O Hf La O O Lu O O La Lu O La O O O O La Lu Lu O O O", "tags": "00000010100110011001011100111000000101111111001101010010101110101011111111121122221111221121212211222221111222121122121111112121212212212211222211111111111111111111", "positions_angstrom": [[5.554, 1.892, 6.05], [6.562, 4.452, 5.542], [10.26, 9.547, 7.487], [0.335, 1.472, 8.606], [4.855, 10.169, 7.414], [3.696, 0.195, 5.074], [10.157, 3.699, 10.962], [0.95, 10.071, 5.16], [0.208, 5.648, 12.749], [6.982, 8.707, 7.515], [5.445, 3.518, 6.344], [5.713, 1.788, 11.411], [3.331, 10.0, 11.12], [2.313, 3.588, 5.978], [0.058, 5.784, 7.753], [3.369, 7.094, 9.114], [6.326, 2.689, 13.881], [0.138, 5.9, 6.138], [1.889, 1.726, 8.21], [5.364, 2.819, 12.596], [4.656, 7.613, 8.319], [1.889, 7.729, 8.693], [0.678, 7.061, 13.474], [7.938, 3.618, 9.434], [2.177, 0.62, 5.534], [10.296, 10.442, 8.816], [7.875, 4.468, 11.908], [1.464, 3.127, 13.894], [8.477, 1.904, 11.593], [8.821, 9.131, 5.456], [3.919, 3.954, 5.886], [5.776, 3.847, 7.934], [0.394, 7.495, 5.788], [2.238, 0.575, 7.142], [6.264, 9.827, 5.274], [4.452, 8.876, 11.078], [7.304, 8.705, 5.902], [2.182, 0.468, 10.619], [1.232, 6.202, 8.807], [6.328, 6.838, 18.193], [7.674, 9.404, 12.367], [6.356, 5.598, 9.975], [3.803, 7.464, 10.645], [2.243, 2.79, 12.571], [7.601, 5.665, 5.984], [6.919, 4.729, 8.738], [2.888, 6.768, 15.261], [0.922, 10.085, 10.062], [7.612, 5.646, 7.606], [2.087, 4.04, 11.53], [9.173, 5.46, 5.537], [6.618, 9.371, 18.235], [2.057, 3.175, 7.525], [10.387, 9.056, 5.944], [8.892, 10.411, 9.614], [5.102, 0.3, 5.93], [6.527, 5.36, 11.594], [5.566, 8.991, 8.28], [2.805, 5.58, 8.807], [6.634, 8.276, 13.008], [8.59, 3.37, 10.92], [7.103, 7.134, 5.447], [5.33, 4.423, 12.13], [1.957, 2.213, 5.111], [0.675, 4.859, 11.43], [1.336, 4.87, 5.628], [5.613, 9.386, 9.892], [6.716, 6.809, 12.246], [1.668, 1.356, 11.896], [0.646, 5.974, 10.265], [2.786, 1.495, 9.524], [0.412, 8.369, 12.591], [5.014, 2.87, 18.336], [10.12, 1.636, 18.308], [8.321, 6.96, 20.077], [1.378, 7.246, 22.394], [3.789, 2.562, 13.079], [8.358, 4.443, 19.918], [8.377, 5.88, 23.87], [10.128, 4.581, 23.499], [4.88, 1.997, 22.397], [4.88, 5.878, 23.866], [10.138, 5.63, 19.739], [3.16, 1.776, 18.33], [10.4, 1.242, 16.22], [8.338, 8.237, 18.403], [6.626, 9.83, 23.496], [6.63, 4.584, 23.497], [6.611, 1.626, 18.239], [6.676, 0.311, 19.814], [6.626, 8.357, 22.104], [1.48, 4.599, 19.687], [1.377, 1.995, 22.398], [6.592, 8.01, 14.558], [1.376, 8.686, 23.919], [8.376, 0.628, 23.874], [4.918, 8.284, 18.744], [10.118, 0.225, 19.78], [10.126, 9.832, 23.497], [3.129, 3.107, 22.113], [10.128, 3.107, 22.111], [8.375, 8.687, 23.916], [4.881, 3.437, 23.923], [1.252, 2.684, 16.408], [1.336, 6.992, 20.326], [4.926, 6.952, 20.335], [4.303, 2.885, 16.422], [4.874, 0.628, 23.869], [10.128, 8.357, 22.107], [3.128, 8.358, 22.107], [1.372, 1.69, 20.32], [8.377, 7.245, 22.392], [3.033, 5.872, 19.862], [1.743, 5.802, 16.127], [4.877, 7.246, 22.392], [3.129, 4.581, 23.499], [9.764, 9.608, 17.9], [1.378, 5.876, 23.867], [6.683, 4.19, 18.0], [6.589, 5.519, 19.701], [10.412, 7.194, 14.885], [8.353, 7.119, 16.666], [9.888, 5.883, 16.319], [10.238, 6.904, 18.192], [8.379, 3.438, 23.924], [9.948, 4.357, 17.951], [10.125, 5.828, 21.911], [9.712, 1.162, 14.317], [8.378, 1.995, 22.399], [4.926, 1.759, 20.22], [1.377, 3.435, 23.926], [3.12, 0.579, 21.912], [3.322, 7.056, 18.314], [3.128, 5.83, 21.913], [10.123, 0.579, 21.914], [3.148, 0.39, 19.821], [4.877, 8.686, 23.92], [6.625, 0.58, 21.913], [8.341, 2.947, 18.4], [4.893, 9.69, 20.195], [1.375, 0.627, 23.871], [6.629, 5.83, 21.909], [6.63, 3.108, 22.11], [3.126, 9.833, 23.497], [6.479, 6.061, 15.827], [5.189, 8.904, 12.477], [4.13, 5.712, 15.232], [2.749, 3.932, 15.401], [3.166, 8.242, 15.808], [1.424, 9.772, 19.622], [3.568, 0.422, 16.124], [7.145, 0.378, 10.854], [4.618, 4.509, 19.488], [1.457, 8.464, 17.637], [8.61, 2.346, 16.392], [2.275, 6.829, 13.741], [8.355, 1.727, 20.178], [8.539, 4.86, 15.23], [9.976, 10.322, 12.46], [8.318, 2.917, 14.388], [1.309, 2.906, 18.549], [1.44, 10.436, 16.145], [3.627, 9.755, 18.017], [8.397, 9.654, 20.067]]}, "structure_after_r2SCAN": {"cell_angstrom": [10.5, 10.5, 29.0], "elements": "O O O O O O O O O O Si O O Si O Si O Si Si Si O O Si O Si Si O O O O O O O O O Si Si Si Si O O O O Si Si Si Si O O O O O O Si O Si Si Si O Si Si O O O Si O O O O O O O Hf O O Hf O O O Hf Hf O Hf O Hf Hf Hf Hf O Hf O O Hf O O O Hf Hf Hf O O O O O O O O O O O O Hf Hf O Hf Hf O O O Hf O O Hf O O O O O Hf O O O O O O Hf O O Hf O O O O Hf La O O Lu O O La Lu O La O O O O La Lu Lu O O O", "tags": "00000010100110011001011100111000000101111111001101010010101110101011111111121122221111221121212211222221111222121122121111112121212212212211222211111111111111111111", "positions_angstrom": [[5.554, 1.892, 6.05], [6.562, 4.452, 5.542], [10.26, 9.547, 7.487], [0.335, 1.472, 8.606], [4.855, 10.169, 7.414], [3.696, 0.195, 5.074], [10.166, 3.72, 10.876], [0.95, 10.071, 5.16], [0.137, 5.628, 12.727], [6.982, 8.707, 7.515], [5.445, 3.518, 6.344], [5.741, 1.855, 11.389], [3.327, 10.026, 11.138], [2.313, 3.588, 5.978], [0.058, 5.784, 7.753], [3.362, 7.106, 9.113], [6.297, 2.688, 13.89], [0.138, 5.9, 6.138], [1.889, 1.726, 8.21], [5.362, 2.858, 12.592], [4.656, 7.613, 8.319], [1.889, 7.741, 8.659], [0.614, 7.004, 13.511], [7.934, 3.612, 9.415], [2.177, 0.62, 5.534], [10.296, 10.442, 8.816], [7.893, 4.502, 11.855], [1.419, 3.1, 13.879], [8.515, 1.915, 11.593], [8.821, 9.131, 5.456], [3.919, 3.954, 5.886], [5.776, 3.847, 7.934], [0.394, 7.495, 5.788], [2.238, 0.575, 7.142], [6.264, 9.827, 5.274], [4.446, 8.902, 11.073], [7.304, 8.705, 5.902], [2.168, 0.479, 10.62], [1.229, 6.219, 8.809], [6.248, 6.84, 18.228], [7.69, 9.42, 12.38], [6.323, 5.592, 9.95], [3.776, 7.5, 10.639], [2.232, 2.812, 12.56], [7.601, 5.665, 5.984], [6.919, 4.729, 8.738], [2.792, 6.648, 15.332], [0.93, 10.078, 10.041], [7.612, 5.646, 7.606], [2.068, 4.066, 11.529], [9.173, 5.46, 5.537], [6.501, 9.367, 18.298], [2.057, 3.175, 7.525], [10.387, 9.056, 5.944], [8.875, 10.424, 9.575], [5.102, 0.3, 5.93], [6.543, 5.382, 11.568], [5.566, 8.991, 8.28], [2.797, 5.591, 8.817], [6.649, 8.27, 12.978], [8.602, 3.378, 10.905], [7.103, 7.134, 5.447], [5.352, 4.474, 12.163], [1.957, 2.213, 5.111], [0.654, 4.875, 11.412], [1.336, 4.87, 5.628], [5.598, 9.404, 9.88], [6.758, 6.861, 12.133], [1.65, 1.374, 11.888], [0.648, 6.018, 10.269], [2.787, 1.497, 9.52], [0.402, 8.333, 12.642], [4.909, 2.847, 18.432], [9.98, 1.622, 18.431], [8.199, 6.946, 20.113], [1.276, 7.204, 22.458], [3.779, 2.58, 13.014], [8.285, 4.428, 19.975], [8.276, 5.838, 23.934], [10.026, 4.538, 23.563], [4.778, 1.954, 22.461], [4.778, 5.835, 23.93], [10.053, 5.62, 19.786], [3.068, 1.759, 18.447], [10.142, 0.866, 16.442], [8.209, 8.215, 18.405], [6.524, 9.787, 23.56], [6.529, 4.542, 23.561], [6.51, 1.615, 18.336], [6.568, 0.279, 19.882], [6.524, 8.315, 22.168], [1.394, 4.58, 19.656], [1.275, 1.953, 22.462], [6.578, 7.92, 14.507], [1.275, 8.644, 23.983], [8.274, 0.585, 23.937], [4.807, 8.266, 18.795], [10.015, 0.222, 19.895], [10.024, 9.789, 23.561], [3.027, 3.064, 22.176], [10.026, 3.065, 22.175], [8.273, 8.644, 23.98], [4.779, 3.395, 23.987], [1.226, 2.302, 16.461], [1.23, 6.95, 20.378], [4.847, 6.932, 20.388], [4.177, 2.843, 16.512], [4.772, 0.585, 23.933], [10.026, 8.314, 22.171], [3.026, 8.316, 22.171], [1.264, 1.665, 20.38], [8.275, 7.203, 22.456], [2.944, 5.82, 19.934], [1.608, 5.708, 16.192], [4.775, 7.203, 22.456], [3.027, 4.538, 23.563], [9.577, 9.686, 17.736], [1.277, 5.834, 23.931], [6.579, 4.174, 18.077], [6.507, 5.522, 19.758], [10.307, 7.104, 14.898], [8.234, 7.09, 16.668], [9.761, 5.845, 16.369], [10.086, 6.914, 18.242], [8.277, 3.396, 23.987], [9.858, 4.329, 17.966], [10.023, 5.786, 21.975], [9.556, 0.97, 14.478], [8.276, 1.952, 22.462], [4.829, 1.717, 20.287], [1.275, 3.392, 23.99], [3.018, 0.537, 21.976], [3.236, 7.005, 18.392], [3.026, 5.788, 21.976], [10.022, 0.536, 21.977], [3.034, 0.344, 19.892], [4.775, 8.643, 23.984], [6.523, 0.537, 21.976], [8.225, 2.921, 18.484], [4.782, 9.654, 20.259], [1.273, 0.584, 23.935], [6.528, 5.787, 21.973], [6.529, 3.066, 22.173], [3.024, 9.79, 23.561], [6.367, 6.009, 15.853], [5.21, 8.92, 12.453], [4.005, 5.562, 15.302], [2.572, 3.826, 15.507], [3.104, 8.089, 15.917], [1.274, 9.759, 19.626], [3.264, 0.524, 16.226], [7.166, 0.409, 10.862], [4.523, 4.484, 19.564], [1.389, 8.361, 17.685], [8.477, 2.218, 16.513], [2.198, 6.744, 13.808], [8.237, 1.694, 20.272], [8.439, 4.774, 15.316], [10.006, 10.306, 12.602], [8.27, 2.796, 14.537], [1.184, 2.845, 18.567], [1.235, 10.184, 16.091], [3.484, 9.73, 18.091], [8.336, 9.615, 20.057]]}, "run_times": ["melt and quench of 2 cells with the learned potential PET-MAD, 64 runs (164 atoms): 2,017 to 5,329 s each on 4 vCPUs (AMD EPYC, Intel Xeon).", "r²SCAN relaxation, 128 runs (164 atoms): 129 to 757 s each on 16 vCPUs (AMD EPYC, Intel Xeon).", "HSE06 single point, 4 runs (164 atoms): 446 to 732 s each on 16 vCPUs (AMD EPYC, Intel Xeon)."]}